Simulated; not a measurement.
{"formula": "SrMgAl", "space_group": "Pnma", "property": "optical response and colour of a metal", "method": {"name": "r²SCAN", "program": "dft", "known_error": "In our tests on 21 metals, its reflectance near 633 nm missed the measured one by 4 percentage points in the median, but by 19 to 28 in copper, TiN and AuAl₂, and in an earlier test by 38 in VN."}, "notes": ["The spectrum is that of independent particles, without local fields or spin–orbit coupling. The free electrons' damping isn't calculated, but taken as 0.1 eV. The transitions between bands are smeared by 0.1 eV, and their lifetimes, which would smooth peaks and dips, are left out.", "A reflectance is a flat surface's at normal incidence, and the colour is that of its mirror reflection in daylight. They and ε are means over polarisations. The film is free-standing and has that mean ε, and the sunlight is AM1.5G. The sphere is far smaller than the wavelength, and a value for a range is a mean over photon energy. The dip is the lowest clear local minimum from 390 to 750 nm, and its place is only rough.", "The lowest plasmon is taken as the first energy at which ε₁ rises through zero with an ε₂ under 2, or under 5 if that zero is sharp. The strongest peak of energy loss can lie far higher. Over 8 eV ε₁ often grazes zero, so the plasmon can be many eV wide, and another zero could have counted. Its energy hasn't been tested against measurement."], "structure": {"cell": {"a": 8.135, "b": 4.949, "c": 8.6}, "sites": [["Sr", "4c", 0.0041, 0.25, 0.1921], ["Mg", "4c", 0.1616, 0.25, 0.5717], ["Al", "4c", 0.2956, 0.25, 0.8973]], "relaxed_in": "r²SCAN", "starting_structure": "a calculated one from the Alexandria database"}, "values": {"unscreened_plasma_energy_of_free_electrons_eV": 2.99, "least_unscreened_plasma_energy_over_polarisations_eV": 2.39, "polarisation_of_plasmon_and_onset": "along b", "lowest_plasmon_eV": 10.77, "interband_onset_eV": null, "reflectance_percent": {"450 nm": 58, "550 nm": 58, "633 nm": 65, "650 nm": 65}, "permittivity_at_633_nm": {"ε1": -11, "ε2": 18}, "dip_in_reflectance": {"wavelength_nm": 490, "reflectance_percent": 55}, "interband_ε2": {"0.5 eV": 44, "0.75 eV": 36, "1 eV": 28, "1.25 eV": 21, "1.5 eV": 31, "2 eV": 16, "3 eV": 9.5, "5 eV": 3.1}, "plasmonic_quality_−ε1/ε2_at_633_nm": 0.62, "colour_CIELAB": {"L*": 81, "a*": 4, "b*": 1, "C*": 5}, "sunlight_absorbed_by_an_opaque_piece_percent": 39, "daylight_through_a_10_nm_film_percent": 30, "width_of_hyperbolic_range_eV": 0.0, "absorption_of_a_small_sphere_in_water_um2_per_um3": {"400 to 700 nm": 20, "700 to 1350 nm": 5.3}, "mean_interband_ε2_from_800_to_2500_nm": 30}, "ground_state": {"method": "r²SCAN", "program": "dft", "energy_above_hull_meV_per_atom": 47, "magnetic_order": "none"}, "notes_on_the_results": {"notes": ["The free electrons' plasma energy is 2.99 eV (2.4 along a, 3.7 along b and 2.8 along c). The plasmon is given for light polarised along b, where the crystal conducts best. That polarisation's ε₁ first rises through zero at 1.32 eV, but with an ε₂ of 16 that is too damped to count as a plasmon. The lowest zero that is sharp, or has little loss, is the plasmon at 10.77 eV.", "Up to 8 eV, the mean ε₂ of the transitions between bands has a local peak of 32 at 1.6 eV. For light polarised along b, the ε₂ of the transitions between bands is already over 1 at 0.3 eV, the lowest energy that is looked at, so no onset is given. A clear window, in which it stays under 1 just above the plasmon, is looked for only where the plasmon lies under 5 eV.", "At 633 nm, by axis, ε is −9.5 + 16i along a, −5.0 + 14i along b and −18 + 23i along c. Depending on the polarisation, it reflects 64% along a, 56% along b and 73% along c, a contrast of 17 points.", "The absorption of a small sphere of it in water has no strong, clear peak between 0.5 and 5 eV, but rises to 149 μm² per μm³ by 5 eV. The sphere's plasmon needs ε₁ near −3.5 and a small ε₂.", "From 0.71 eV to 1.31 eV, ε₁ is negative for one polarisation and positive for another, and that is the widest of several such stretches. But to count as hyperbolic it has to be larger in size than ε₂ in both, and no such range is 0.05 eV wide. Within that stretch it comes nearest at 1.24 eV, where ε is 2.7 + 27i along a, −4.6 + 15i along b and 6.3 + 21i along c.", "The remaining notes are on the crystal's structure and ground state.", "Another structure of this formula, one from Alexandria in space group Imma, lies 11 meV per atom below the crystal."]}, "run_times": {"this_property": ["r²SCAN single point with independent-particle optics (12 atoms, 168 k-points, 84-point k-mesh for the optics, 162 bands, k·p interpolation between the k-points): 2.0 min on 4 vCPUs (Intel Xeon)."]}}